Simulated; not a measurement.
{"formula": "CsMoO2(NO3)3", "space_group": "C2", "property": "Raman spectrum", "method": {"name": "harmonic modes at Γ, from force constants, Born charges and Raman tensors by perturbation theory in r²SCAN, with Placzek's formula for a powder's areas at 532 nm and 300 K, off resonance", "program": "The DFT code, with our own scripts for the modes, their symmetries and their areas", "known_error": "In our tests on 40 insulators, half of 110 measured Raman lines were met within 1.4%, and nine in ten within 7%; the line of largest area was the one that is measured strongest in 8 of 10 crystals (whose spectra we took from memory), and no efficiency was set against a measured one."}, "notes": ["Strongest means of largest area. Widths aren't calculated, and a narrow line may stand taller.", "Only a few kinds of bond are examined in naming a mode's motion, so it may also stretch others.", "Stability away from Γ wasn't calculated.", "The remaining notes are on the crystal's structure and ground state.", "In a wide-gap oxide of Ti, V, Nb, Ta, Mo or W, the gap in r²SCAN is typically 0 to 15% below the measured edge of absorption, by our tests."], "caution": "Some of these results are doubtful; see the notes after them.", "values": {"lines_allowed_by_symmetry": 93, "strongest_line_cm-1": 91, "strongest_line_percent_of_area": 8, "strongest_line_efficiency_1e-9_per_cm_per_sr": 59, "total_efficiency_1e-9_per_cm_per_sr": 700, "lines": [{"frequency_cm-1": 32, "symmetry": "B", "area_percent_of_strongest": null, "kinetic_energy_and_motion": "Cs 79%, O 15%"}, {"frequency_cm-1": 35, "symmetry": "A", "area_percent_of_strongest": null, "kinetic_energy_and_motion": "O 40%, Cs 35%, Mo 16%"}, {"frequency_cm-1": 37, "symmetry": "B", "area_percent_of_strongest": null, "kinetic_energy_and_motion": "O 53%, Cs 33%"}, {"frequency_cm-1": 39, "symmetry": "A", "area_percent_of_strongest": null, "kinetic_energy_and_motion": "O 56%, Mo 31%"}, {"frequency_cm-1": 42, "symmetry": "B", "area_percent_of_strongest": null, "kinetic_energy_and_motion": "O 57%, Mo 25%"}, {"frequency_cm-1": 46, "symmetry": "A", "area_percent_of_strongest": null, "kinetic_energy_and_motion": "Cs 62%, O 30%"}, {"frequency_cm-1": 48, "symmetry": "B", "area_percent_of_strongest": null, "kinetic_energy_and_motion": "Cs 68%, O 22%"}, {"frequency_cm-1": 50, "symmetry": "B", "area_percent_of_strongest": 10, "kinetic_energy_and_motion": "O 52%, Cs 30%"}, {"frequency_cm-1": 56, "symmetry": "A", "area_percent_of_strongest": 29, "kinetic_energy_and_motion": "O 66%, Mo 18%"}, {"frequency_cm-1": 57, "symmetry": "A", "area_percent_of_strongest": 30, "kinetic_energy_and_motion": "O 77%, N 17%; shifts NO₃ groups"}, {"frequency_cm-1": 63, "symmetry": "B", "area_percent_of_strongest": 8, "kinetic_energy_and_motion": "O 56%, Cs 23%"}, {"frequency_cm-1": 66, "symmetry": "A", "area_percent_of_strongest": 12, "kinetic_energy_and_motion": "O 42%, Cs 37%"}, {"frequency_cm-1": 70, "symmetry": "B", "area_percent_of_strongest": 17, "kinetic_energy_and_motion": "O 49%, Cs 36%"}, {"frequency_cm-1": 70, "symmetry": "A", "area_percent_of_strongest": 42, "kinetic_energy_and_motion": "O 77%"}, {"frequency_cm-1": 72, "symmetry": "B", "area_percent_of_strongest": 69, "kinetic_energy_and_motion": "O 76%"}, {"frequency_cm-1": 76, "symmetry": "A", "area_percent_of_strongest": 16, "kinetic_energy_and_motion": "O 73%; shifts NO₃ groups"}, {"frequency_cm-1": 80, "symmetry": "B", "area_percent_of_strongest": 8, "kinetic_energy_and_motion": "O 70%, Cs 15%"}, {"frequency_cm-1": 89, "symmetry": "B", "area_percent_of_strongest": 18, "kinetic_energy_and_motion": "O 56%, Cs 32%"}, {"frequency_cm-1": 91, "symmetry": "A", "area_percent_of_strongest": 100, "kinetic_energy_and_motion": "O 84%"}, {"frequency_cm-1": 99, "symmetry": "A", "area_percent_of_strongest": 30, "kinetic_energy_and_motion": "O 85%"}, {"frequency_cm-1": 102, "symmetry": "B", "area_percent_of_strongest": 8, "kinetic_energy_and_motion": "O 85%; turns NO₃ groups"}, {"frequency_cm-1": 105, "symmetry": "B", "area_percent_of_strongest": 9, "kinetic_energy_and_motion": "O 85%"}, {"frequency_cm-1": 106, "symmetry": "A", "area_percent_of_strongest": 5, "kinetic_energy_and_motion": "O 83%"}, {"frequency_cm-1": 116, "symmetry": "A", "area_percent_of_strongest": 20, "kinetic_energy_and_motion": "O 69%, Mo 24%"}, {"frequency_cm-1": 125, "symmetry": "B", "area_percent_of_strongest": 17, "kinetic_energy_and_motion": "O 75%, Mo 19%"}, {"frequency_cm-1": 125, "symmetry": "B", "area_percent_of_strongest": 20, "kinetic_energy_and_motion": "O 88%; turns NO₃ groups"}, {"frequency_cm-1": 138, "symmetry": "A", "area_percent_of_strongest": 72, "kinetic_energy_and_motion": "O 94%; turns NO₃ groups"}, {"frequency_cm-1": 140, "symmetry": "B", "area_percent_of_strongest": 9, "kinetic_energy_and_motion": "O 91%; turns NO₃ groups"}, {"frequency_cm-1": 143, "symmetry": "A", "area_percent_of_strongest": 36, "kinetic_energy_and_motion": "O 89%"}, {"frequency_cm-1": 159, "symmetry": "B", "area_percent_of_strongest": 9, "kinetic_energy_and_motion": "O 93%; turns NO₃ groups"}, {"frequency_cm-1": 162, "symmetry": "A", "area_percent_of_strongest": 34, "kinetic_energy_and_motion": "O 91%"}, {"frequency_cm-1": 162, "symmetry": "B", "area_percent_of_strongest": 5, "kinetic_energy_and_motion": "O 91%; turns NO₃ groups"}, {"frequency_cm-1": 163, "symmetry": "A", "area_percent_of_strongest": 5, "kinetic_energy_and_motion": "O 96%; turns NO₃ groups"}, {"frequency_cm-1": 182, "symmetry": "B", "area_percent_of_strongest": 4, "kinetic_energy_and_motion": "O 88%"}, {"frequency_cm-1": 182, "symmetry": "A", "area_percent_of_strongest": 8, "kinetic_energy_and_motion": "O 89%"}, {"frequency_cm-1": 202, "symmetry": "B", "area_percent_of_strongest": 1, "kinetic_energy_and_motion": "O 84%"}, {"frequency_cm-1": 205, "symmetry": "A", "area_percent_of_strongest": 11, "kinetic_energy_and_motion": "O 85%"}, {"frequency_cm-1": 216, "symmetry": "B", "area_percent_of_strongest": 5, "kinetic_energy_and_motion": "O 90%"}, {"frequency_cm-1": 217, "symmetry": "A", "area_percent_of_strongest": 68, "kinetic_energy_and_motion": "O 94%"}, {"frequency_cm-1": 223, "symmetry": "A", "area_percent_of_strongest": 5, "kinetic_energy_and_motion": "O 85%"}, {"frequency_cm-1": 224, "symmetry": "B", "area_percent_of_strongest": 3, "kinetic_energy_and_motion": "O 86%"}, {"frequency_cm-1": 234, "symmetry": "B", "area_percent_of_strongest": 5, "kinetic_energy_and_motion": "O 87%"}, {"frequency_cm-1": 243, "symmetry": "A", "area_percent_of_strongest": 19, "kinetic_energy_and_motion": "O 86%"}, {"frequency_cm-1": 255, "symmetry": "B", "area_percent_of_strongest": 4, "kinetic_energy_and_motion": "O 81%"}, {"frequency_cm-1": 258, "symmetry": "A", "area_percent_of_strongest": 7, "kinetic_energy_and_motion": "O 80%"}, {"frequency_cm-1": 275, "symmetry": "B", "area_percent_of_strongest": "<1", "kinetic_energy_and_motion": "O 94%"}, {"frequency_cm-1": 277, "symmetry": "A", "area_percent_of_strongest": 6, "kinetic_energy_and_motion": "O 94%"}, {"frequency_cm-1": 317, "symmetry": "A", "area_percent_of_strongest": 18, "kinetic_energy_and_motion": "O 88%"}, {"frequency_cm-1": 321, "symmetry": "B", "area_percent_of_strongest": 12, "kinetic_energy_and_motion": "O 88%"}, {"frequency_cm-1": 347, "symmetry": "B", "area_percent_of_strongest": "<1", "kinetic_energy_and_motion": "O 59%, Mo 34%"}, {"frequency_cm-1": 356, "symmetry": "A", "area_percent_of_strongest": 1, "kinetic_energy_and_motion": "O 58%, Mo 35%"}, {"frequency_cm-1": 398, "symmetry": "B", "area_percent_of_strongest": 13, "kinetic_energy_and_motion": "O 71%, Mo 26%"}, {"frequency_cm-1": 400, "symmetry": "A", "area_percent_of_strongest": 39, "kinetic_energy_and_motion": "O 71%, Mo 26%"}, {"frequency_cm-1": 667, "symmetry": "A", "area_percent_of_strongest": 1, "kinetic_energy_and_motion": "O 96%; bends NO₃ groups"}, {"frequency_cm-1": 668, "symmetry": "B", "area_percent_of_strongest": 1, "kinetic_energy_and_motion": "O 96%; bends NO₃ groups"}, {"frequency_cm-1": 692, "symmetry": "A", "area_percent_of_strongest": 1, "kinetic_energy_and_motion": "O 96%; bends NO₃ groups"}, {"frequency_cm-1": 692, "symmetry": "B", "area_percent_of_strongest": 2, "kinetic_energy_and_motion": "O 96%; bends NO₃ groups"}, {"frequency_cm-1": 708, "symmetry": "B", "area_percent_of_strongest": "<1", "kinetic_energy_and_motion": "O 96%; bends NO₃ groups"}, {"frequency_cm-1": 708, "symmetry": "A", "area_percent_of_strongest": "<1", "kinetic_energy_and_motion": "O 96%; bends NO₃ groups"}, {"frequency_cm-1": 747, "symmetry": "B", "area_percent_of_strongest": 1, "kinetic_energy_and_motion": "O 93%; bends NO₃ groups"}, {"frequency_cm-1": 749, "symmetry": "A", "area_percent_of_strongest": 3, "kinetic_energy_and_motion": "O 91%; bends NO₃ groups"}, {"frequency_cm-1": 760, "symmetry": "A", "area_percent_of_strongest": 4, "kinetic_energy_and_motion": "O 95%; bends NO₃ groups"}, {"frequency_cm-1": 761, "symmetry": "B", "area_percent_of_strongest": "<1", "kinetic_energy_and_motion": "O 93%; bends NO₃ groups"}, {"frequency_cm-1": 773, "symmetry": "B", "area_percent_of_strongest": 3, "kinetic_energy_and_motion": "O 83%, N 17%; bends NO₃ groups"}, {"frequency_cm-1": 774, "symmetry": "A", "area_percent_of_strongest": 2, "kinetic_energy_and_motion": "O 87%; bends NO₃ groups"}, {"frequency_cm-1": 781, "symmetry": "B", "area_percent_of_strongest": 1, "kinetic_energy_and_motion": "N 67%, O 33%; bends NO₃ groups"}, {"frequency_cm-1": 781, "symmetry": "A", "area_percent_of_strongest": "<1", "kinetic_energy_and_motion": "N 68%, O 32%; bends NO₃ groups"}, {"frequency_cm-1": 787, "symmetry": "A", "area_percent_of_strongest": "<1", "kinetic_energy_and_motion": "N 76%, O 24%; bends NO₃ groups"}, {"frequency_cm-1": 788, "symmetry": "B", "area_percent_of_strongest": 1, "kinetic_energy_and_motion": "N 75%, O 25%; bends NO₃ groups"}, {"frequency_cm-1": 802, "symmetry": "B", "area_percent_of_strongest": "<1", "kinetic_energy_and_motion": "N 75%, O 25%; bends NO₃ groups"}, {"frequency_cm-1": 803, "symmetry": "A", "area_percent_of_strongest": "<1", "kinetic_energy_and_motion": "N 76%, O 24%; bends NO₃ groups"}, {"frequency_cm-1": 877, "symmetry": "A", "area_percent_of_strongest": 22, "kinetic_energy_and_motion": "O 55%, N 45%; stretches N–O"}, {"frequency_cm-1": 885, "symmetry": "B", "area_percent_of_strongest": "<1", "kinetic_energy_and_motion": "O 55%, N 44%; stretches N–O"}, {"frequency_cm-1": 930, "symmetry": "A", "area_percent_of_strongest": 48, "kinetic_energy_and_motion": "O 64%, N 35%; stretches N–O"}, {"frequency_cm-1": 949, "symmetry": "B", "area_percent_of_strongest": "<1", "kinetic_energy_and_motion": "O 69%, N 29%; stretches N–O"}, {"frequency_cm-1": 970, "symmetry": "B", "area_percent_of_strongest": 7, "kinetic_energy_and_motion": "O 81%, Mo 17%; stretches Mo–O"}, {"frequency_cm-1": 974, "symmetry": "A", "area_percent_of_strongest": 21, "kinetic_energy_and_motion": "O 81%, Mo 17%; stretches Mo–O"}, {"frequency_cm-1": 1015, "symmetry": "B", "area_percent_of_strongest": 28, "kinetic_energy_and_motion": "O 89%; stretches Mo–O"}, {"frequency_cm-1": 1016, "symmetry": "A", "area_percent_of_strongest": 85, "kinetic_energy_and_motion": "O 89%; stretches Mo–O"}, {"frequency_cm-1": 1046, "symmetry": "B", "area_percent_of_strongest": 2, "kinetic_energy_and_motion": "O 93%; stretches N–O"}, {"frequency_cm-1": 1047, "symmetry": "A", "area_percent_of_strongest": 6, "kinetic_energy_and_motion": "O 94%; stretches N–O"}, {"frequency_cm-1": 1278, "symmetry": "A", "area_percent_of_strongest": 2, "kinetic_energy_and_motion": "N 52%, O 48%; stretches N–O antisymmetrically"}, {"frequency_cm-1": 1279, "symmetry": "B", "area_percent_of_strongest": "<1", "kinetic_energy_and_motion": "N 60%, O 40%; stretches N–O antisymmetrically"}, {"frequency_cm-1": 1285, "symmetry": "B", "area_percent_of_strongest": 2, "kinetic_energy_and_motion": "O 58%, N 42%; stretches N–O antisymmetrically"}, {"frequency_cm-1": 1293, "symmetry": "A", "area_percent_of_strongest": 4, "kinetic_energy_and_motion": "O 53%, N 47%; stretches N–O antisymmetrically"}, {"frequency_cm-1": 1297, "symmetry": "A", "area_percent_of_strongest": 28, "kinetic_energy_and_motion": "O 57%, N 43%; stretches N–O antisymmetrically"}, {"frequency_cm-1": 1315, "symmetry": "B", "area_percent_of_strongest": 2, "kinetic_energy_and_motion": "O 57%, N 43%; stretches N–O antisymmetrically"}, {"frequency_cm-1": 1564, "symmetry": "B", "area_percent_of_strongest": 4, "kinetic_energy_and_motion": "N 67%, O 32%; stretches N–O antisymmetrically"}, {"frequency_cm-1": 1573, "symmetry": "A", "area_percent_of_strongest": 6, "kinetic_energy_and_motion": "N 67%, O 33%; stretches N–O antisymmetrically"}, {"frequency_cm-1": 1598, "symmetry": "A", "area_percent_of_strongest": 5, "kinetic_energy_and_motion": "N 69%, O 31%; stretches N–O antisymmetrically"}, {"frequency_cm-1": 1610, "symmetry": "B", "area_percent_of_strongest": 8, "kinetic_energy_and_motion": "N 69%, O 31%; stretches N–O antisymmetrically"}, {"frequency_cm-1": 1625, "symmetry": "A", "area_percent_of_strongest": 9, "kinetic_energy_and_motion": "N 69%, O 31%; stretches N–O antisymmetrically"}, {"frequency_cm-1": 1630, "symmetry": "B", "area_percent_of_strongest": 6, "kinetic_energy_and_motion": "N 69%, O 31%; stretches N–O antisymmetrically"}], "optical_modes_by_where_symmetry_allows_them": {"Raman and infrared": "46A + 47B"}, "mean_electronic_permittivity": 2.5}, "structure": {"cell": {"a": 13.052, "b": 8.397, "c": 10.012, "beta": 114.56}, "sites": [["Cs", "2a", 0, 0, 0], ["Cs", "2b", 0, 0.3918, 0.5], ["Mo", "4c", 0.1951, 0.8877, 0.7113], ["N", "4c", 0.1243, 0.5866, 0.2161], ["N", "4c", 0.1535, 0.0261, 0.4169], ["N", "4c", 0.1765, 0.3521, 0.958], ["O", "4c", 0.0386, 0.6616, 0.1844], ["O", "4c", 0.0938, 0.2954, 0.8605], ["O", "4c", 0.0919, 0.9415, 0.7615], ["O", "4c", 0.115, 0.1327, 0.3281], ["O", "4c", 0.1363, 0.0444, 0.5402], ["O", "4c", 0.1458, 0.4621, 0.2998], ["O", "4c", 0.1543, 0.7141, 0.6192], ["O", "4c", 0.1939, 0.2998, 0.0955], ["O", "4c", 0.1997, 0.6189, 0.1718], ["O", "4c", 0.2029, 0.9084, 0.4047], ["O", "4c", 0.2422, 0.4457, 0.9457]], "relaxed_in": "r²SCAN", "starting_structure": "a calculated one from the Materials Project"}, "ground_state": {"method": "r²SCAN", "program": "dft", "energy_above_hull_meV_per_atom": 0, "magnetic_order": "none"}, "notes_on_the_results": {"notes": ["Its lines under 50 cm⁻¹ aren't counted among the strongest, in the shares or in the efficiencies. They lie close to the laser's own line, and their areas go nearly as the inverse square of an unsure frequency. As calculated, and in percent of the strongest line above 50 cm⁻¹, those areas are 3 at 32, 18 at 35, 19 at 37, 18 at 39, 19 at 42, 6 at 46 and 16 at 48 cm⁻¹.", "The line at 1016 cm⁻¹ is 85% as strong as the strongest, so a small error could make them change places.", "In the vibration at 91 cm⁻¹, with the largest move of an atom taken as 0.1 Å, the first-order changes of length include −0.03 to +0.08 Å for Cs–O (3.12 to 3.59 Å long, and changing most at 3.32).", "For the three strongest lines above 50 cm⁻¹, the sites with at least 15% of the kinetic energy are: O2 (33%) and O1 (24%) in the A line at 91 cm⁻¹; O3 (39%) and O7 (38%) in the A line at 1016 cm⁻¹; O10 (38%) in the A line at 138 cm⁻¹. An element's sites are numbered in the structure's order.", "Polar modes are given at their transverse frequencies, with only the Raman area that is scattered within about 15 cm⁻¹ of those. Their longitudinal and oblique waves scatter at other frequencies, up to 1643 cm⁻¹, and are left out of the lines, the total and the shares."]}, "run_times": {"this_property": ["r²SCAN DFPT Γ-point phonons, permittivity and Born charges with their ground state (32 atoms, 18 k-points, further k-points of its own for the field's response): 66 s on 16 vCPUs (AMD EPYC).", "r²SCAN DFPT Raman tensors and χ⁽²⁾ with their ground state (32 atoms, 2×2×2 k-mesh, 18-point k-mesh for the density and further k-points of its own for the field's response): 61 s on 16 vCPUs (AMD EPYC).", "Together these used 34 vCPU-minutes."]}}